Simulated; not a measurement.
{"formula": "Mg30FeAlO32", "space_group": "P4/mmm", "property": "relaxed structure and formation energy", "method": {"name": "r²SCAN+U (U = 2.5 eV on Fe)", "program": "dft", "known_error": "On oxides and halides with a U in our tests, it missed measured formation enthalpies by 0.03 eV per atom and volumes by 1% on average. Its competing phases and elements may have used any of our builds. Put on one zero, their energies agreed within 0.13 meV per atom in nine of ten, but about one magnetic run in fifty ended in another state."}, "notes": ["A learned potential took the relaxation's first steps, and DFT finished it. No distortion of lower symmetry was looked for, except any that an order of spins or orbitals brings, so the crystal may be unstable against one.", "The hull is built from a list of measured and predicted phases of these elements, in the same method. Most of those were relaxed by a learned potential and then loosely by DFT, which in a few left the potential's cell as it was.", "The energies of the metals with a U, and of O₂, F₂ and Cl₂, each have a shift that is fitted to measured formation enthalpies.", "A label such as Mg1 counts that element's sites, in the structure's order.", "The formation energy is relative to hcp Mg, Fe's fitted energy, fcc Al and O₂'s fitted energy.", "In our tests on oxides, the gap in r²SCAN with a U missed measured ones by 0.5 eV on average, and was about as often too wide as too narrow.", "r²SCAN+U can choose the wrong magnetic order, or give one to a crystal that really has none."], "caution": "Some of these results are doubtful; see the notes after them.", "structure": {"cell": {"a": 8.403, "c": 8.424}, "sites": [["Mg", "1a", 0, 0, 0], ["Mg", "1b", 0, 0, 0.5], ["Mg", "2e", 0, 0.5, 0.5], ["Mg", "2f", 0, 0.5, 0], ["Mg", "4j", 0.2511, 0.2511, 0], ["Mg", "4k", 0.25, 0.25, 0.5], ["Mg", "8s", 0.2504, 0, 0.2491], ["Mg", "8t", 0.2518, 0.5, 0.2467], ["Fe", "1c", 0.5, 0.5, 0], ["Al", "1d", 0.5, 0.5, 0.5], ["O", "2g", 0, 0, 0.2515], ["O", "2h", 0.5, 0.5, 0.2802], ["O", "4i", 0, 0.5, 0.2542], ["O", "4l", 0.2488, 0, 0], ["O", "4m", 0.2515, 0, 0.5], ["O", "4n", 0.2391, 0.5, 0], ["O", "4o", 0.2611, 0.5, 0.5], ["O", "8r", 0.2505, 0.2505, 0.2504]], "relaxed_in": "r²SCAN+U (U = 2.5 eV on Fe)", "before_relaxation": {"source": "a calculated one from the Materials Project", "space_group": "P4/mmm", "cell": {"a": 8.504, "c": 8.533}, "sites": [["Mg", "1a", 0, 0, 0], ["Mg", "1b", 0, 0, 0.5], ["Mg", "2e", 0, 0.5, 0.5], ["Mg", "2f", 0, 0.5, 0], ["Mg", "4j", 0.251, 0.251, 0], ["Mg", "4k", 0.25, 0.25, 0.5], ["Mg", "8s", 0.2506, 0, 0.2491], ["Mg", "8t", 0.2521, 0.5, 0.2464], ["Fe", "1c", 0.5, 0.5, 0], ["Al", "1d", 0.5, 0.5, 0.5], ["O", "2g", 0, 0, 0.2514], ["O", "2h", 0.5, 0.5, 0.281], ["O", "4i", 0, 0.5, 0.254], ["O", "4l", 0.2489, 0, 0], ["O", "4m", 0.2515, 0, 0.5], ["O", "4n", 0.2397, 0.5, 0], ["O", "4o", 0.261, 0.5, 0.5], ["O", "8r", 0.2506, 0.2506, 0.2503]]}}, "values": {"formation_energy_eV_per_atom": -2.974, "energy_above_hull_meV_per_atom": 40, "band_gap_eV": 1.41, "density_g_per_cm3": 3.7, "volume_Å3_per_atom": 9.29, "magnetic_order": "ferromagnetic", "kind_of_order_is_decided_in_this_method": false, "net_moment_μB_per_formula_unit": 3.0, "dimensions_of_bonding": 3, "is_polar": false, "nearest_neighbours_Å": {"Al–O": 1.85, "Mg–O": 2.01, "Fe–O": 2.19}, "neighbours": {"Mg1, Mg2, Mg3, Mg5, Mg6, Mg7 and Mg8": "6 O at 2.07 to 2.19 Å [MgO₆ octahedron, angles 80 to 101°]", "Mg4": "6 O (2 at 2.01, 2 at 2.11 and 2 at 2.14 Å) [MgO₆ octahedron]", "Fe": "6 O (4 at 2.19 and 2 at 2.36 Å) [FeO₆ octahedron]", "Al": "6 O (2 at 1.85 and 4 at 2.01 Å) [AlO₆ octahedron]", "O1, O3, O4, O5 and O8": "6 Mg at 2.07 to 2.14 Å", "O2": "1 Al at 1.85 Å, 4 Mg at 2.10 Å and 1 Fe at 2.36 Å", "O6": "5 Mg (1 at 2.01, 2 at 2.08 and 2 at 2.09 Å) and 1 Fe at 2.19 Å", "O7": "1 Al at 2.01 Å and 5 Mg (2 at 2.10, 2 at 2.14 and 1 at 2.19 Å)"}, "shortest_distances_of_other_pairs_Å": {"Mg–Fe": 2.94, "Mg–Mg": 2.95, "Mg–Al": 2.97}, "lowest_mixture_of_other_formulas": [{"formula": "MgO", "space_group": "Fm-3m", "share_of_atoms": 0.917, "formation_energy_eV_per_atom": -3.047, "structure_is_from": "the Materials Project"}, {"formula": "MgAl2O4", "space_group": "Fd-3m", "share_of_atoms": 0.055, "formation_energy_eV_per_atom": -3.339, "structure_is_from": "the Materials Project"}, {"formula": "MgFe2O4", "space_group": "P4_122", "share_of_atoms": 0.018, "formation_energy_eV_per_atom": -2.111, "structure_is_from": "the Materials Project"}, {"formula": "Fe", "share_of_atoms": 0.01}], "energy_above_that_mixture_meV_per_atom": 40}, "notes_on_the_results": {"notes": ["Through its 6 O, each Mg shares edges with 10 to 12 Mg, 0 to 1 Fe and 0 to 1 Al, and corners with 4 to 6 Mg (Mg–O–Mg 165 to 180°), 0 to 2 Fe and 0 to 2 Al. Through its 6 O, Fe shares edges with 12 Mg, and corners with 4 Mg and 2 Al. Through its 6 O, Al shares edges with 12 Mg, and corners with 4 Mg and 2 Fe.", "No other structure of this formula was found to lie lower.", "The lowest calculated mixture of competing phases rests on the fitted energy of Fe, with which that metal's compounds are usually off by 0.1 eV for each of its atoms, and seldom by over 0.3. Alloys and other metal-rich compounds of Fe are left out in r²SCAN+U, and one of them might lower the mixture.", "The magnetic order is undecided, since the lowest states are too close to rank with confidence. The spins lie 8.4 Å or more apart and hardly couple, so they would be paramagnetic at all but the lowest temperatures.", "Occupations of the d shells' natural orbitals, out of 1 for each spin, with U = 2.5 eV on Fe: Fe, majority 1.00, 0.99 × 2, 0.98 × 2 and minority 0.96 × 2, 0.07, 0.04, 0.02.", "The electrons with a U may settle in several states, and this is the lowest that a search found in this cell. The orbitals with a U have less symmetry than the starting structure, and the atoms were free to follow.", "Whether the band gap is direct is left open, since the calculated cell is nearly 32 copies of a smaller one, whose bands it folds together."]}, "run_times": {"relaxation_and_ground_state": ["The learned potential PET-OMat, first guess at the structure, which DFT may not use (64 atoms): 12 s on 4 vCPUs (AMD EPYC).", "r²SCAN+U single point, 20 runs: from 6 s (64 atoms, 18 k-points, light settings) to 3.2 min (128 atoms, 8 k-points, spin-polarised, light settings) on 16 vCPUs, summing to 16 min.", "r²SCAN+U search for the lowest filling of the orbitals (64 atoms, 4 k-points, spin-polarised, light settings): 3.3 min on 16 vCPUs (AMD EPYC).", "r²SCAN+U search for the lowest filling of the orbitals (64 atoms, 4 k-points, spin-polarised, light settings): 60 s on 4 vCPUs (Intel Xeon).", "r²SCAN+U relaxation, 4 runs (spin-polarised): from 42 s (64 atoms, 3×3×3 k-mesh, 5 steps) to 4.9 min (128 atoms, 48 k-points, 2 steps) on 16 vCPUs, summing to 8.6 min.", "r²SCAN+U single point with band energies, 2 runs (64 atoms, 96 k-points, spin-polarised): 70 s (bands at 47 k-points) and 86 s (bands at 45 k-points) on 16 vCPUs (AMD EPYC).", "Together these used 8.1 vCPU-hours."]}}